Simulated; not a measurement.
{"formula": "RaSbO2Br", "space_group": "Cmcm", "property": "electric field gradients and quadrupole couplings", "method": {"name": "r²SCAN", "program": "dft", "known_error": "In our tests on 74 crystals, 83 quadrupole couplings of various elements lay typically 10% from the measured ones, and within 25% four times in five, though small ones can be far off."}, "notes": ["The gradients are for atoms at rest. Vzz is the tensor's principal value of largest size. A coupling is the size of eQVzz/h, for the isotope's tabulated quadrupole moment Q (Stone, IAEA, INDC(NDS)-0833, 2021).", "Spin–orbit coupling is left out, which can move the gradients at and beside Sb. In our tests it moved some heavy elements' by next to nothing, and Bi's in Bi₂Se₃ by over half.", "We haven't compared a gradient at Ra with measurement, so the known error doesn't cover it.", "The remaining notes are on the crystal's structure and ground state.", "Nearly all the compounds of Ra from which the hull is built are copies of like elements' compounds, so a missing competing phase is likelier than usual.", "The gap in r²SCAN is typically 20 to 30% too narrow, by our tests."], "caution": "Some of these results are doubtful; see the notes after them.", "values": {"sites": {"Ra": {"Vzz_1e21_V_per_m2": -5.24, "asymmetry": 0.57}, "Sb": {"Vzz_1e21_V_per_m2": -28.3, "asymmetry": 0.3, "isotope": "121Sb", "quadrupole_coupling_size_MHz": 372, "highest_NQR_line_MHz": 110}, "O": {"Vzz_1e21_V_per_m2": 6.89, "asymmetry": 0.67, "isotope": "17O", "quadrupole_coupling_size_MHz": 4.27, "highest_NQR_line_MHz": 1.19}, "Br": {"Vzz_1e21_V_per_m2": 2.45, "asymmetry": 0.84, "Vzz_axis": "along b", "isotope": "79Br", "quadrupole_coupling_size_MHz": 18.3, "highest_NQR_line_MHz": 10.1}}}, "structure": {"cell": {"a": 6.065, "b": 14.055, "c": 5.615}, "sites": [["Ra", "4c", 0, 0.1209, 0.25], ["Sb", "4c", 0, 0.4372, 0.25], ["O", "8e", 0.2895, 0, 0], ["Br", "4c", 0, 0.7474, 0.25]], "relaxed_in": "r²SCAN", "starting_structure": "a guess, made by putting other elements into another crystal's structure, with its cell estimated from like compounds, by learned potentials and a fit to DFT's volumes"}, "ground_state": {"method": "r²SCAN", "program": "dft", "energy_above_hull_meV_per_atom": 0, "magnetic_order": "none"}, "notes_on_the_results": {"notes": ["By Löwdin's projections, Br's p orbital along the axis of Vzz holds 1.81 electrons, and the two across it 1.82 each on average. These counts move charge from anions to cations, so they compare only between sites with like neighbours, and to about 0.03 electron. In our tests an imbalance of under 0.2 electron followed the gradient poorly.", "Where the asymmetry is near 1, Vzz's sign and axis say little."]}, "run_times": {"this_property": ["r²SCAN single point with electric field gradients (10 atoms, 160 k-points): 28 s on 4 vCPUs (Intel Xeon).", "r²SCAN single point (10 atoms, 160 k-points): 39 s on 4 vCPUs (Intel Xeon).", "Together these used 4.5 vCPU-minutes."]}}